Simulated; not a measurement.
{"formula": "Sr3MnHf2O9", "space_group": "P-3m1", "property": "phonon spectrum", "method": {"name": "harmonic phonons by finite displacements in r²SCAN+U", "program": "Our DFT code for the forces and phonopy 4.13 for the interpolation, with our own scripts for the force constants and sums", "known_error": "In our tests of r²SCAN, 11 of 136 crystals with a measured structure had an imaginary mode, and in 7 crystals whose lowest mode was at 20i to 73i cm⁻¹, VASP's lay within 9 cm⁻¹ of it."}, "notes": ["The force constants are from frozen waves at 6 distinct wavevectors, on a superlattice that is at least 11 Å across.", "Its magnetic state has less symmetry than its space group, as has any distortion that comes with it, which can split modes, and where it makes two kinds of one named point, the softer is listed.", "The LO–TO splitting is from Born charges and ε∞ found by perturbation theory in our DFT code with PBEsol+U, on the crystal as relaxed in PBEsol+U, with a U of 3.9 eV on Mn, so the longitudinal modes and the highest frequency are less sure than the rest.", "The optical frequencies at Γ are without the shift of the longitudinal modes.", "The zone's boundary is listed only where a wave doubles the cell.", "The dispersion's lines are in the reciprocal axes of the conventional cell, and run from Γ up to the wave that doubles the primitive cell. A point with * is interpolated, which is least sure for the lowest branches, and can make a real mode imaginary. At ζ = 0 the longitudinal modes have their shift for that direction. The moments make some equivalent directions unlike. Each line is only one of those, and its indices don't say which.", "A negative frequency is an imaginary one.", "The values leave out spin–orbit coupling.", "The remaining notes are on the crystal's structure and ground state.", "In our tests on oxides, the gap in r²SCAN with a U missed measured ones by 0.5 eV on average, and was about as often too wide as too narrow.", "r²SCAN+U can choose the wrong magnetic order, or give one to a crystal that really has none."], "caution": "Some of these results are doubtful; see the notes after them.", "values": {"has_imaginary_modes": true, "most_imaginary_frequency_cm-1": -124, "most_imaginary_at": "A", "highest_frequency_cm-1": 870, "optical_frequencies_at_gamma_cm-1": [29, 62, 62, 71, 89, 90, 90, 100, 100, 106, 107, 107, 113, 114, 114, 220, 222, 222, 224, 224, 229, 244, 244, 252, 338, 356, 356, 393, 393, 413, 413, 421, 450, 578, 578, 584, 602, 602, 646, 647, 796, 866], "highest_longitudinal_frequency_at_gamma_cm-1": 870, "frequencies_at_zone_boundary_cm-1": {"A": [-124, -122, -122, 67, 67, 83, 83, 97, 113, 114, 114, 118, 119, 125, 140, 140, 148, 159, 171, 214, 214, 242, 242, 243, 298, 299, 299, 300, 301, 407, 407, 407, 409, 409, 415, 462, 589, 589, 594, 595, 644, 644, 775, 781, 870], "M": [-101, 73, 78, 88, 91, 93, 97, 100, 100, 120, 121, 141, 148, 153, 154, 163, 168, 205, 205, 206, 217, 228, 243, 282, 293, 295, 303, 318, 331, 333, 351, 423, 424, 428, 435, 470, 556, 584, 593, 608, 611, 649, 771, 820, 833], "L": [65, 74, 84, 86, 91, 91, 92, 96, 99, 99, 128, 132, 140, 148, 160, 166, 172, 180, 198, 235, 238, 239, 240, 269, 272, 283, 284, 321, 329, 361, 362, 368, 422, 428, 458, 474, 567, 569, 592, 600, 606, 650, 772, 799, 846]}, "dispersion_cm-1": {"(ζ, 0, 0)": {"ζ = 0": [0, 0, 0, 29, 62, 71, 77, 89, 89, 90, 100, 100, 106, 107, 107, 113, 114, 139, 220, 222, 224, 224, 229, 244, 244, 252, 307, 338, 356, 377, 393, 393, 413, 421, 440, 450, 578, 584, 602, 602, 641, 647, 746, 796, 866], "ζ = 1/4*": [-79, 55, 58, 84, 98, 98, 98, 100, 101, 104, 108, 111, 122, 125, 138, 138, 159, 163, 192, 208, 217, 232, 241, 248, 266, 278, 308, 325, 340, 362, 379, 407, 420, 421, 445, 459, 581, 582, 593, 598, 628, 648, 763, 801, 852], "ζ = 1/2": [-101, 73, 78, 88, 91, 93, 97, 100, 100, 120, 121, 141, 148, 153, 154, 163, 168, 205, 205, 206, 217, 228, 243, 282, 293, 295, 303, 318, 331, 333, 351, 423, 424, 428, 435, 470, 556, 584, 593, 608, 611, 649, 771, 820, 833]}, "(ζ, ζ, 0)": {"ζ = 0": [0, 0, 0, 29, 62, 71, 77, 89, 89, 90, 100, 100, 106, 107, 107, 113, 114, 139, 220, 222, 224, 224, 229, 244, 244, 252, 307, 338, 356, 377, 393, 393, 413, 421, 440, 450, 578, 584, 602, 602, 641, 647, 746, 796, 866], "ζ = 1/3*": [65, 76, 87, 89, 89, 94, 94, 98, 98, 104, 108, 108, 140, 140, 140, 190, 198, 199, 211, 221, 221, 260, 261, 261, 291, 291, 298, 317, 317, 328, 381, 382, 425, 428, 462, 462, 571, 571, 571, 615, 616, 642, 774, 830, 830], "ζ = 1/2": [-101, 73, 78, 88, 91, 93, 97, 100, 100, 120, 121, 141, 148, 153, 154, 163, 168, 205, 205, 206, 217, 228, 243, 282, 293, 295, 303, 318, 331, 333, 351, 423, 424, 428, 435, 470, 556, 584, 593, 608, 611, 649, 771, 820, 833]}, "(0, 0, ζ)": {"ζ = 0": [0, 0, 0, 29, 62, 62, 71, 89, 90, 92, 100, 100, 106, 107, 107, 114, 114, 143, 222, 222, 224, 224, 229, 244, 244, 252, 288, 355, 356, 393, 393, 402, 413, 413, 421, 455, 578, 578, 602, 602, 646, 647, 742, 796, 870], "ζ = 1/4*": [-101, -91, -91, 46, 46, 75, 92, 92, 94, 109, 109, 112, 112, 114, 134, 135, 135, 140, 208, 216, 216, 235, 236, 248, 260, 261, 294, 338, 338, 400, 400, 405, 412, 412, 417, 459, 582, 582, 600, 600, 645, 645, 754, 793, 870], "ζ = 1/2": [-124, -122, -122, 67, 67, 83, 83, 97, 113, 114, 114, 118, 119, 125, 140, 140, 148, 159, 171, 214, 214, 242, 242, 243, 298, 299, 299, 300, 301, 407, 407, 407, 409, 409, 415, 462, 589, 589, 594, 595, 644, 644, 775, 781, 870]}}, "density_of_states": {"bin_width_cm-1": 50, "percent_of_modes": [1, 14, 16, 8, 9, 8, 7, 5, 5, 4, 0, 8, 6, 0, 0, 3, 2, 1], "percent_imaginary": 2.0}, "mean_frequency_cm-1": null, "zero_point_energy_meV_per_atom": null, "vibrational_entropy_J_per_K_mol_atoms": null, "isochoric_heat_capacity_J_per_K_mol_atoms": null}, "structure": {"cell": {"a": 5.658, "c": 6.942}, "sites": [["Sr", "1a", 0, 0, 0], ["Sr", "2d", "1/3", "2/3", 0.3374], ["Mn", "1b", 0, 0, 0.5], ["Hf", "2d", "1/3", "2/3", 0.8236], ["O", "3e", 0.5, 0, 0], ["O", "6i", 0.1594, 0.8406, 0.6571]], "relaxed_in": "r²SCAN+U (U = 1.7 eV on Mn)", "starting_structure": "a calculated one from the Alexandria database"}, "ground_state": {"method": "r²SCAN+U", "program": "our DFT code", "energy_above_hull_meV_per_atom": 18, "magnetic_order": "antiferromagnetic"}, "notes_on_the_results": {"notes": ["There are imaginary modes at 3 of the 6 wavevectors that were calculated. The lowest calculated mode is 124i cm⁻¹ at A. It has 100% of its kinetic energy on O, and moves the atoms mostly perpendicular to c. O moves furthest. So the crystal would distort at 0 K, unless zero-point motion prevents it. Heat can make such a structure stable, which harmonic phonons can't show.", "The sums over the modes don't count as values, since they need every mode to be real. With every imaginary mode, which is 2.0% of all, taken as a real one of the same size, the sums over the zone give a mean frequency of 307 cm⁻¹, a zero-point energy of 57.2 meV per atom, and at 298 K an entropy of 24.6 and a heat capacity of 20.1 J/(K·mol of atoms). The lowest gap in the spectrum runs from 474 to 556 cm⁻¹.", "The forces are those of its calculated antiferromagnetic order at 0 K."]}, "run_times": {"this_property": ["Our DFT code, r²SCAN+U single point, 132 runs (spin-polarised): from 36 s (30 atoms, 64 k-points) to 2.5 min (60 atoms, 32 k-points) on 16 vCPUs (AMD EPYC), summing to 3.1 h.", "Our DFT code, PBEsol+U single point (30 atoms, 24 k-points, spin-polarised): 26 s on 4 vCPUs (AMD EPYC).", "Our DFT code, PBEsol+U single point (30 atoms, 96 k-points, spin-polarised): 25 s on 16 vCPUs (AMD EPYC).", "Our DFT code, PBEsol+U relaxation (30 atoms, 24 k-points, spin-polarised, 6 steps): 17 s on 16 vCPUs (AMD EPYC).", "Our DFT code, PBEsol+U single point with band energies, 3 runs (30 atoms, 96 k-points, spin-polarised): from 29 s (bands at 10 k-points) to 44 s (bands at 69 k-points) on 16 vCPUs (AMD EPYC), summing to 1.9 min.", "Our DFT code, PBEsol+U DFPT permittivity and Born charges with their ground state (30 atoms, 48 k-points, further k-points of its own for the field's response, spin-polarised): 6.0 min on 16 vCPUs (AMD EPYC).", "phonopy, phonon spectrum and thermal properties from given force constants (15 atoms): 7 s on 4 vCPUs (AMD EPYC).", "phonopy, phonon density of states from given force constants (15 atoms): 4 s on 4 vCPUs (AMD EPYC).", "phonopy, phonon dispersion from given force constants (15 atoms): 4 s on 4 vCPUs (AMD EPYC).", "Together these used 52 vCPU-hours."]}}